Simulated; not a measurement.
{"formula": "DyCrO3", "space_group": "Pnma", "property": "effective masses", "method": {"name": "r²SCAN+U without spin–orbit coupling or phonons, as the bare bands' conductivity masses, averaged over each edge's carriers at 300 K", "program": "Our DFT code and BoltzTraP2 26.3.1"}, "notes": ["A carrier's mass is the harmonic mean over directions.", "The distance to the next band is the least at one k-point, among the states within 0.1 eV of the edge.", "Real 4f levels, which are left out, can lie within the gap, and then take the place of a band edge.", "The moments are held in their order, which a real crystal may have lost at 300 K. Another order, even of nearly the same energy, can halve or double a heavy mass.", "These masses can depend strongly on the U, and with the same U two codes differed by a quarter in one of our tests. Real carriers in such a crystal may hop as small polarons, which are left out.", "Coordinates of k are in the reciprocal axes of the conventional cell.", "The remaining notes are on the crystal's structure and ground state.", "Dy is calculated as trivalent, with its 4f electrons held in the core, so their moment and levels are left out. Its PAW file is pslibrary's, regenerated with an added f projector that was set by agreement with VASP.", "In our tests on oxides, the gap in r²SCAN with a U missed measured ones by 0.5 eV on average, and was about as often too wide as too narrow.", "r²SCAN+U can choose the wrong magnetic order, or give one to a crystal that really has none."], "caution": "Some of these results are doubtful; see the notes after them.", "structure": {"cell": {"a": 5.53, "b": 7.538, "c": 5.234}, "sites": [["Dy", "4c", 0.068, 0.25, 0.4815], ["Cr", "4a", 0, 0, 0], ["O", "4c", 0.4645, 0.25, 0.6069], ["O", "8d", 0.1983, 0.5546, 0.6935]], "relaxed_in": "r²SCAN+U (U = 1 eV on Cr)", "starting_structure": "a measured one from the Crystallography Open Database"}, "values": {"electron_mass_mₑ": 1.3, "electron_masses_by_direction_mₑ": {"along a": 1.2, "along c": 1.2, "along b": 1.7}, "electron_density_of_states_mass_mₑ": 3.8, "effective_density_of_conduction_states_at_300_K_per_cm3": 1.9e+20, "conduction_bottom_at": "Γ", "distance_to_the_next_conduction_band_of_its_spin_eV": 0.0, "hole_mass_mₑ": 3.8, "hole_masses_by_direction_mₑ": {"along a": 3.3, "along c": 3.9, "along b": 4.2}, "hole_density_of_states_mass_mₑ": 7.7, "effective_density_of_valence_states_at_300_K_per_cm3": 5.4e+20, "valence_top_at": "zone-boundary point k = (0.5, 0, 0.5)", "distance_to_the_next_valence_band_of_its_spin_eV": 0.0}, "ground_state": {"method": "r²SCAN+U", "program": "our DFT code", "energy_above_hull_meV_per_atom": 0, "magnetic_order_without_4f_moments": "antiferromagnetic"}, "notes_on_the_results": {"notes": ["Two bands of one spin meet at the valence top.", "The remaining notes are on the crystal's structure and ground state.", "Learned potentials relaxed some other structures of this formula and put them higher, and DFT didn't calculate them, so one may still be lower."], "on_the_method": {"known_error": "We have no test on magnets or on bands as narrow as its holes', whose masses depend strongly on the functional and the U, and whose real carriers often hop as small polarons."}}, "run_times": {"this_property": ["Our DFT code, r²SCAN+U single point with band energies, 7 runs (20 atoms, 200 k-points, spin-polarised): from 11 s (bands at 1 k-point) to 57 s (bands at 320 k-points) on 16 vCPUs, summing to 4.3 min.", "BoltzTraP2, band interpolation and Boltzmann transport (20 atoms, 18 bands, 628 irreducible k-points): 35 s on 4 vCPUs (AMD EPYC).", "Together these used 71 vCPU-minutes."]}}